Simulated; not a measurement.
{"formula": "Cs2MnZrSe4", "space_group": "Fddd", "property": "orbital make-up of the electronic states", "method": {"name": "r²SCAN+rVV10, with Löwdin's projections of the states", "program": "our DFT code", "known_error": "In our tests on 61 crystals, our DFT code and VASP agreed within 0.05 eV on a centre and 1 point on a share nine times in ten, but another choice of orbitals often changes a share by 10 to 60% of itself, and typically moves a centre by 0.1 eV, or by 0.3 for an early metal's d and 0.7 for a metal's p."}, "notes": ["Our DFT code projects the states on free atoms' orbitals, made orthogonal by Löwdin's method, and our own script averages over energy, so counts and shares are approximate.", "A shell's centre is the mean energy of the middle 80% of its filled states, over all its element's atoms, and its marks are the means around their 10% and 90% points. Its count includes its share of the bonds, so a formally empty shell has one too.", "Energies are from the valence-band top, and states are counted down to −12 eV, or −17 for Cs 5p, Zr 4d and Se 4p. A shell may have gaps between its marks, so its centre is a mean and needn't be a level. Weight in a distant band can pull a mark far out, and the centre too.", "The shares of the highest filled and the lowest empty state are means over any states that are degenerate with them. Those within 0.3 eV can differ, since a flatter band nearby can outweigh that state.", "The rest of the states lies in shells that aren't named, such as most elements' outer s, or in no orbital, as between the atoms. Most metals' empty p shells aren't projected on, so their neighbours' counts and shares take in part of that weight.", "The empty d shell of Cs isn't projected on, so the other atoms' shares take in part of that weight.", "These states are calculated without spin–orbit coupling, which would split Cs 5p and Se 4p.", "The remaining notes are on the crystal's structure and ground state.", "Without a U, the gap in r²SCAN+rVV10 of a compound with moments on an open d shell can be several times too narrow.", "r²SCAN+rVV10 can choose the wrong magnetic order, or give one to a crystal that really has none."], "structure": {"origin_choice": 2, "cell": {"a": 6.279, "b": 14.298, "c": 25.559}, "sites": [["Cs", "16g", 0.125, 0.125, 0.447], ["Mn", "8a", 0.125, 0.125, 0.125], ["Zr", "8b", 0.125, 0.125, 0.625], ["Se", "32h", 0.1264, 0.2756, 0.3206]], "relaxed_in": "r²SCAN+rVV10", "starting_structure": "a calculated one from the Alexandria database"}, "values": {"filled_shells": {"Cs 5p": {"electrons_per_atom": 6.0, "centre_eV": -8.12, "lower_mark_eV": -8.3, "upper_mark_eV": -8.0}, "Mn 3d": {"electrons_per_atom": 5.4, "centre_eV": -2.63, "lower_mark_eV": -3.4, "upper_mark_eV": -0.8}, "Zr 4d": {"electrons_per_atom": 2.9, "centre_eV": null, "lower_mark_eV": null, "upper_mark_eV": -1.2}, "Se 4p": {"electrons_per_atom": 4.8, "centre_eV": -1.77, "lower_mark_eV": -3.1, "upper_mark_eV": -0.6}}, "shares_within_0.3_eV_of_the_valence_band_top_percent": {"Se 4p": 75, "Mn 3d": 20, "Zr 4d": 2, "the rest": 3}, "shares_within_0.3_eV_of_the_conduction_band_bottom_percent": {"Mn 3d": 41, "Zr 4d": 38, "Se 4p": 11, "the rest": 10}, "shares_of_the_highest_filled_state_percent": {"Se 4p": 78, "Mn 3d": 19, "Zr 4d": 1, "the rest": 2}, "shares_of_the_lowest_empty_state_percent": {"Zr 4d": 39, "Mn 3d": 37, "Se 4p": 11, "the rest": 13}}, "ground_state": {"method": "r²SCAN+rVV10", "program": "our DFT code", "energy_above_hull_meV_per_atom": 62, "magnetic_order": "antiferromagnetic"}, "notes_on_the_results": {"notes": ["Part of Zr 4d lies far down, among the s bands, which pull its lower mark down to −7.8 eV, and can pull its centre too, which comes out at −2.14 eV, so neither is given as a value.", "The highest energy at which Cs 5p holds most of the states is −7.99 eV, and the next band begins 3.95 eV above that."]}, "run_times": {"this_property": ["Our DFT code, r²SCAN+rVV10 single point with density of states (32 atoms, 48 k-points, 324-point k-mesh for the density of states, spin-polarised): 10 min on 16 vCPUs (Intel Xeon)."]}}